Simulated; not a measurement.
{"formula": "InTe", "space_group": "R3m", "property": "second-order optical susceptibility", "method": {"name": "r²SCAN perturbation theory to third order, for the electrons at low frequency with the ions held, on the structure from r²SCAN+rVV10", "program": "The DFT code, with our own scripts for the figures over directions", "known_error": "In our tests on CdTe, ZnGeP₂, GaAs and ZnO, whose gaps in r²SCAN are under 1.5 eV, the largest entries were 1.2, 1.2, 1.35 and 3.2 times those measured with infrared light (ZnO's by Zu et al., arXiv:2304.14532), and a smaller entry was far rougher."}, "notes": ["The response has local fields but no excitons, and keeps r²SCAN's own gap, which is about 1.6 eV on its k-mesh, though a mesh can miss the band edges.", "d is half of χ⁽²⁾, in Voigt's notation with x along a and z along c. Symmetry, and Kleinman's at low frequency, gives the entries that aren't listed, and all change sign in the inverted crystal.", "A powder's d is Kurtz and Perry's root mean square over orientations, which ignores phase matching. The largest d is a size, without its sign.", "The values leave out spin–orbit coupling.", "The remaining notes are on the crystal's structure and ground state.", "Without spin–orbit coupling, a narrow gap in r²SCAN+rVV10 of a compound of Sb, Te, Hg or Tl can be too wide as well as too narrow."], "values": {"powder_d_pm_per_V": 45.2, "largest_d_with_pump_and_harmonic_polarised_alike_pm_per_V": 65.6, "light_polarised_for_that_d": "at θ = 86° from z and φ = 30° from x", "d_pm_per_V": {"d22": 65.1, "d31": -4.26, "d33": -2.09}, "refractive_indices_for_light_polarised": {"across c": 2.962, "along c": 2.853}, "miller_ratio_pm_per_V": 0.105}, "structure": {"cell": {"a": 4.312, "c": 26.659}, "sites": [["In", "3a", 0, 0, 0], ["In", "3a", 0, 0, 0.1042], ["Te", "3a", 0, 0, 0.2816], ["Te", "3a", 0, 0, 0.4894]], "relaxed_in": "r²SCAN+rVV10", "starting_structure": "a calculated one from the Open Quantum Materials Database"}, "ground_state": {"method": "r²SCAN+rVV10", "program": "dft", "energy_above_hull_meV_per_atom": 0, "magnetic_order": "none"}, "notes_on_the_results": {"notes": ["Miller's ratio is the powder's d over the cube of the mean linear susceptibility. The run bounds its own numerical error at 0.19 pm/V in an entry of d."]}, "run_times": {"this_property": ["r²SCAN DFPT Raman tensors and χ⁽²⁾ with their ground state (4 atoms, 81 k-points, 864-point k-mesh for the density and further k-points of its own for the field's response): 2.1 min on 16 vCPUs (AMD EPYC)."]}}